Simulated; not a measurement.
{"formula": "V6GeAs", "space_group": "Pm-3", "property": "relaxed structure and formation energy", "method": {"name": "r²SCAN", "program": "dft", "known_error": "On alloys and other crystals with few anions or none in our tests, it missed measured formation enthalpies by 0.05 eV per atom and volumes by 1.5% on average. Its competing phases and elements may have used one too. Put on one zero, their energies agreed within 0.13 meV per atom in nine of ten, but about one magnetic run in fifty ended in another state."}, "notes": ["A learned potential took the relaxation's first steps, and DFT finished it. No distortion of lower symmetry was looked for, except any that an order of spins or orbitals brings, so the crystal may be unstable against one.", "The hull is built from a list of measured and predicted phases of these elements, in the same method. Most of those were relaxed by a learned potential and then loosely by DFT, which in a few left the potential's cell as it was.", "In our tests the cohesive energies of 22 transition metals missed by 0.4 eV per atom on average, and a compound carries its elements' errors in proportion.", "The states at the Fermi level are averaged over about 0.1 eV.", "The formation energy is relative to bcc V, diamond Ge and black As (not its usual form).", "Our list of phases has no other structure of this formula, so none was compared."], "values": {"formation_energy_eV_per_atom": -0.46, "energy_above_hull_meV_per_atom": 0, "cohesive_energy_eV_per_atom": 4.81, "band_gap_eV": 0.0, "states_at_fermi_level_per_eV_per_atom": 0.98, "unenhanced_sommerfeld_coefficient_mJ_per_K2_per_mol_of_atoms": 2.32, "density_g_per_cm3": 7.15, "volume_Å3_per_atom": 13.15, "magnetic_order": "none", "dimensions_of_bonding": 3, "is_polar": false, "nearest_neighbours_Å": {"V–V": 2.34, "V–As": 2.63, "V–Ge": 2.64}, "neighbours": {"V": "10 V (1 at 2.34, 1 at 2.38 and 8 at 2.89 Å), 2 As at 2.63 Å and 2 Ge at 2.64 Å", "Ge": "12 V at 2.64 Å [icosahedron]", "As": "12 V at 2.63 Å [AsV₁₂ icosahedron]"}, "lowest_mixture_of_other_formulas": [{"formula": "V12Ge3As", "space_group": "Pmmm", "share_of_atoms": 0.667, "formation_energy_eV_per_atom": -0.421, "structure_is_from": "Alexandria"}, {"formula": "V3As", "space_group": "Pm-3n", "share_of_atoms": 0.333, "formation_energy_eV_per_atom": -0.527, "structure_is_from": "the Materials Project"}], "energy_above_that_mixture_meV_per_atom": -4}, "structure": {"cell": {"a": 4.721}, "sites": [["V", "6f", 0.2523, 0, 0.5], ["Ge", "1a", 0, 0, 0], ["As", "1b", 0.5, 0.5, 0.5]], "relaxed_in": "r²SCAN", "before_relaxation": {"source": "a calculated one, made by putting other elements into a structure from the Materials Project or the Crystallography Open Database and relaxing it with the learned potential PET-OMat", "space_group": "Pm-3", "cell": {"a": 4.748}, "sites": [["V", "6f", 0.2511, 0, 0.5], ["Ge", "1a", 0, 0, 0], ["As", "1b", 0.5, 0.5, 0.5]]}}, "notes_on_the_results": {"notes": ["The relaxed crystal is itself among the listed phases, one from OQMD.", "No lower state came from starting with parallel or opposed spins."]}, "run_times": {"relaxation_and_ground_state": ["The learned potential PET-OMat, first guess at the structure, which DFT may not use (8 atoms): 8 s on 4 vCPUs (Intel Xeon).", "r²SCAN single point, 8 runs (8 atoms): from 6 s (432 k-points, light settings) to 29 s (432 k-points, spin-polarised, light settings) on 4 vCPUs (AMD EPYC), summing to 1.8 min.", "r²SCAN single point, 3 runs (16 atoms, spin-polarised, light settings): from 8 s (6×6×6 k-mesh) to 17 s (216 k-points) on 16 vCPUs (AMD EPYC), summing to 36 s.", "r²SCAN relaxation (8 atoms, 432 k-points, 6 steps): 17 s on 4 vCPUs (AMD EPYC).", "r²SCAN single point with band energies (8 atoms, 432 k-points, bands at 121 k-points): 14 s on 4 vCPUs (AMD EPYC).", "Together these used 19 vCPU-minutes."]}}